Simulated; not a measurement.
{"formula": "Ca6Sb3P", "space_group": "P2_1/c", "property": "surface energy and band edges", "of": {"face": "(1 0 -1)", "termination": "Ca, with Ca at 0.14 Å and Ca at 0.45 Å beneath it as cut"}, "method": {"name": "r²SCAN+rVV10 on a slab, with HSE06 for the band edges that are marked so", "program": "dft", "known_error": "In our tests on ten faces, ionisation energies were on average 0.4 eV off in HSE06 and 0.8 in r²SCAN, and up to 1.1 and 1.7 too low (MgO), and seven faces' affinities 0.3 and 0.4 eV off on average, and up to 0.9 and 1.2; the surface energy is untested."}, "notes": ["The band edges are the crystal's own, and leave out the face's states in the gap.", "The cut breaks 9.3 Ca–Sb (3.03 to 3.53 Å) and 2.3 Ca–P (2.80 Å) bonds per nm², for the two new faces together.", "The slab is bare and stoichiometric. A learned potential (PET-OMat) chose its cut and starting positions, from which r²SCAN+rVV10 relaxed it, with its middle held. A reconstruction may have been missed.", "The values leave out spin–orbit coupling.", "The remaining notes are on the crystal's structure and ground state.", "The gap in r²SCAN+rVV10 is typically 20 to 30% too narrow, by our tests."], "values": {"surface_energy_J_per_m2": 0.7, "ionisation_energy_eV": 3.66, "electron_affinity_eV": 2.39, "ionisation_energy_hse06_eV": 3.76, "electron_affinity_hse06_eV": 2.25, "gap_at_face_eV": 1.06, "filled_surface_states_above_valence_top_eV": 0.21, "tensile_surface_stress_averaged_over_directions_N_per_m": 0.1, "outer_atoms_move_out_from_slab_middle_A": {"Ca": -0.4}}, "structure": {"cell": {"a": 7.567, "b": 8.06, "c": 13.065, "beta": 124.88}, "sites": [["Ca", "4e", 0.1358, 0.1812, 0.4381], ["Ca", "4e", 0.2479, 0.7037, 0.4268], ["Ca", "4e", 0.3985, 0.0689, 0.2601], ["Sb", "2a", 0, 0, 0], ["Sb", "4e", 0.2233, 0.0739, 0.7468], ["P", "2d", 0.5, 0, 0.5]], "relaxed_in": "r²SCAN+rVV10", "starting_structure": "a calculated one from the Alexandria database", "slab": {"atoms": 60, "thickness_A": 22.7, "surface_cell": {"a": 8.06, "b": 10.72, "gamma": 90.0}}}, "ground_state": {"method": "r²SCAN+rVV10", "program": "dft", "energy_above_hull_meV_per_atom": 63, "magnetic_order": "none"}, "run_times": {"this_property": ["The learned potential PET-OMat, first guess at the structure, which DFT may not use (20 atoms): 9 s on 4 vCPUs (Intel Xeon).", "The learned potential PET-OMat, screening and relaxations of candidate slabs, 3 runs (at most 128 atoms): from 59 s (1 face) to 11 min (13 faces) on 16 vCPUs (AMD EPYC), summing to 13 min.", "r²SCAN+rVV10 relaxation in a fixed cell, 6 runs (cell with vacuum): from 20 s (40 atoms, 4 k-points, 5 steps) to 2.8 min (80 atoms, 6 k-points, 10 steps) on 16 vCPUs, summing to 8.7 min.", "r²SCAN+rVV10 single point, 15 runs: from 8 s (20 atoms, 3×3×3 k-mesh) to 2.2 min (80 atoms, 8 k-points, cell with vacuum) on 16 vCPUs, summing to 11 min.", "r²SCAN+rVV10 single point, 2 runs (20 atoms): 36 s (18 k-points) and 46 s (24 k-points) on 4 vCPUs (Intel Xeon).", "r²SCAN+rVV10 single point with band energies, 4 runs: from 5 s (20 atoms, 24 k-points, bands at 1 k-point) to 7.4 min (80 atoms, 8 k-points, bands at 17 k-points, cell with vacuum) on 16 vCPUs, summing to 15 min.", "r²SCAN+rVV10 single point with band energies (20 atoms, 12 k-points, bands at 1 k-point): 34 s on 4 vCPUs (Intel Xeon).", "HSE06 single point with band energies (20 atoms, 24 k-points, bands at 3 k-points): 53 s on 32 vCPUs (Intel Xeon).", "HSE06 single point, 2 runs (40 atoms, 4 k-points, cell with vacuum): 55 s to 2.4 min each on 16 vCPUs.", "Together these used 14 vCPU-hours.", "These runs were for 4 cuts of its faces together."]}}